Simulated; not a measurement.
{"about": "The threshold displacement energy is the least kinetic energy that one atom of a crystal has to be given for a defect to be left behind. It decides which ions and electrons damage the crystal in plasma etching, ion implantation and electron microscopy, and it depends strongly on the direction of the kick.", "case": "N, bonded to 4 Al, in AlN (wurtzite structure), kicked in one direction (random direction 5, along [−0.79 −0.21 1 −0.34], 40° from pointing at a bonded neighbour)", "series": ["Displacing N, bonded to 4 Al, in AlN (wurtzite structure), as the kick's direction (indexed in hexagonal axes) changes", "Displacing an atom X, bonded to 4 A, in crystals AX of the wurtzite structure, with the kick's direction fixed (random direction 5, along [−0.79 −0.21 1 −0.34], 40° from pointing at a bonded neighbour), as the crystal changes"], "method": "Born–Oppenheimer molecular dynamics in r²SCAN, in VASP (plane waves to 400 eV, the PAW files Al_GW, N_GW_new, the Γ point alone, no spin, and Gaussian smearing of 0.1 eV), in a cell of 192 atoms at the lattice constants of r²SCAN. One atom of the relaxed crystal is given the kick, and our own velocity Verlet integrator moves the atoms on VASP's forces. Friction on the half of the atoms that lie farthest from the kick stands in for the rest of the crystal. A trajectory ends once every atom is back on a site of its own element, though not necessarily its first one, or once the damage has stopped changing. What is left is then relaxed, and counts as damage if an atom is still out of place and the cell lies over 0.5 eV above the perfect one. The kick is raised in strides of 20%, or more while no atom gets far, and the first stride that leaves damage is halved. Where an atom first went over 1.8 bonds and came back, at under two thirds of the threshold, the kicks 9.5% on either side are tried too.", "limits": "The nuclei are classical and start at rest, with no thermal or zero-point motion, which would blur the threshold. The electrons stay in their lowest state without spin, so excited states and doping play no part. The cell as a whole is neutral, though a vacancy and an interstitial in it can take opposite charges. Damage counts as lasting if it's still there at the end, however small the barrier to its healing, so much of it may not survive at room temperature. A stronger kick doesn't always leave more damage, and a narrow window of damage can be missed between the kicks that were tried, or below them.", "tests_of_the_method": "The cell's size, the friction and the rules for ending a trajectory were tested without DFT, on 180 thresholds in eight classical models of Si, diamond, SiC, GaN, CdTe, quartz and MgO, against longer runs in cells of about 4,000 atoms with no friction, and with the damage relaxed in both. Of the thresholds for any damage, 60% were the same and 86% within 20%, but 8% differed by over a factor of 1.5, and those for a vacancy and an interstitial did about as well. In the same models a search in steps of 9.5% found a lower window of damage in a tenth of the cases, a median 30% lower. The PAW files' errors at short range are from two free atoms' energy in r²SCAN, in VASP at 400 eV, less that with all electrons, in PySCF. Of 24 relaxed vacancy–interstitial pairs that were drawn at random (in Al2O3, AlN, GaAs, Ge, MgO, Si3N4, SiC, SiGe, SiO2), and run for 0.5 ps at about 250 K, 24 lasted. ", "lab_check": "In tetrahedral semiconductors this method passed its check against measurements. It sets r²SCAN's least threshold for a vacancy and an interstitial, over 10 to 16 directions, against one study's least threshold for each atom, as measured by irradiation with electrons: Si in Si, 10.4 against 12.9 eV (−19%, Loferski and Rappaport, Phys. Rev. 111, 432 (1958)); Ge in Ge, 9.52 against 14.5 eV (−34%, Loferski and Rappaport, Phys. Rev. 111, 432 (1958)); C in diamond, 31.1 against 35 eV (−11%, Phys. Rev. B 14, 3690 (1976)); C in SiC (3C), 18 against 21 eV (−14%, Limoge, C. R. Physique 9, 370 (2008)); As in GaAs, 10.4 against 10 eV (+4%, Barry et al., IEEE Trans. Nucl. Sci. 37, 1726 (1990)); P in InP, 10.4 against 8 eV (+30%, Massarani and Bourgoin, Phys. Rev. B 34, 2470 (1986)); Ga in GaN, 23.7 against 19 eV (+25%, IEEE Trans. Nucl. Sci. (2002)). The median error is 19%, against a pass mark of 25%. Of the 13 pairs whose measured values differ by a factor of 1.5 or more, 11 are in the right order, against a mark of 80%, and the error in their log ratios is 32% of those ratios' size, against a mark of 50%. Our rule for an empty site was changed after InP's first results had been seen. That is 7 of the 14 atoms that were planned, and the rest were left out for their cost and their little use in chips. Indium in InP wasn't among them, as its two measurements disagree (3 to 4 eV, and 6.7), but our 10.4 eV is at least 55% over both, and with 6.7 the pairs' order would just miss its mark. Our damage may be among any element and has to last only a picosecond or less, whereas a measurement is put down to one element, and sees only defects that last far longer.", "crystal_in_r²SCAN": {"name": "AlN (wurtzite structure)", "axes_in_which_directions_are_indexed_Å": {"a": [3.103, 0.0, 0.0], "b": [-1.552, 2.687, 0.0], "c": [0.0, 0.0, 4.976]}, "volume_per_atom_Å³": 10.37, "masses_Da": {"Al": 26.98, "N": 14.01}, "shortest_distance_between_the_supercell's_images_Å": 13.6, "the_struck_atom's_bonds_Å": {"Al": [1.89, 1.89, 1.89, 1.9]}, "the_struck_atom's_Bader_charge": -2.4, "mean_Bader_charges": {"Al": 2.4, "N": -2.4}}, "direction": {"name": "random direction 5, along [−0.79 −0.21 1 −0.34], 40° from pointing at a bonded neighbour", "unit_vector": [-0.709, -0.627, -0.322], "atoms_near_its_line": [{"element": "Al", "ahead_Å": 0.61, "aside_Å": 1.8}, {"element": "Al", "ahead_Å": 1.47, "aside_Å": 1.18}, {"element": "N", "ahead_Å": 2.46, "aside_Å": 1.83}, {"element": "N", "ahead_Å": 2.79, "aside_Å": 1.37}, {"element": "Al", "ahead_Å": 3.4, "aside_Å": 1.3}]}, "threshold_displacement_energy_in_r²SCAN": {"for_any_lasting_damage": {"eV": 28.4, "between_eV": [27.1, 29.7]}, "for_a_vacancy_and_an_interstitial": {"eV": 28.4, "between_eV": [27.1, 29.7]}, "about": "Each is the middle of the two kicks that it lies between. The second needs an empty site: one that is left over when as many sites as possible are each given an atom of their own, within 0.8 of their shortest bond, or 0.65 for an atom of another element that has a nearer site. The second is usually sought up to three times the first, or 153 eV. The first also counts switched bonds and swapped atoms, if they cost over 0.5 eV. Either counts damage among any of the crystal's elements, and not only the struck one."}, "kicks_tried_in_r²SCAN": [{"kick_eV": 11.9, "outcome": "no damage: the crystal healed", "farthest_move_of_the_struck_atom_Å": 1.34, "most_kinetic_energy_of_another_atom_eV": 1.9, "fs": 71, "steps": 37, "drift_in_energy_as_percent_of_the_kick": 2.8}, {"kick_eV": 14.3, "outcome": "no damage: the crystal healed", "farthest_move_of_the_struck_atom_Å": 1.68, "most_kinetic_energy_of_another_atom_eV": 2.2, "fs": 79, "steps": 42, "drift_in_energy_as_percent_of_the_kick": 1.3}, {"kick_eV": 17.2, "outcome": "no damage: the crystal healed", "farthest_move_of_the_struck_atom_Å": 2.54, "most_kinetic_energy_of_another_atom_eV": 2.4, "fs": 205, "steps": 84, "drift_in_energy_as_percent_of_the_kick": 3.1}, {"kick_eV": 20.6, "outcome": "no damage: the crystal healed", "farthest_move_of_the_struck_atom_Å": 3.27, "most_kinetic_energy_of_another_atom_eV": 2.7, "fs": 290, "steps": 115, "drift_in_energy_as_percent_of_the_kick": 2.3}, {"kick_eV": 24.8, "outcome": "no damage: the crystal healed", "farthest_move_of_the_struck_atom_Å": 3.47, "most_kinetic_energy_of_another_atom_eV": 3.0, "fs": 230, "steps": 103, "drift_in_energy_as_percent_of_the_kick": 1.6}, {"kick_eV": 27.1, "outcome": "no damage: the crystal healed", "farthest_move_of_the_struck_atom_Å": 3.47, "most_kinetic_energy_of_another_atom_eV": 3.9, "fs": 221, "steps": 119, "drift_in_energy_as_percent_of_the_kick": 1.5}, {"kick_eV": 29.7, "outcome": "damage (empty sites: 1 N; atoms between sites or sharing one: 2 N)", "farthest_move_of_the_struck_atom_Å": 3.39, "most_kinetic_energy_of_another_atom_eV": 5.0, "stored_energy_eV": 9.41, "fs": 379, "steps": 158, "drift_in_energy_as_percent_of_the_kick": 1.0}], "course_of_the_weakest_damaging_kick_in_r²SCAN": {"kick_eV": 29.7, "columns": ["fs", "the struck atom's distance from its site, Å", "its kinetic energy, eV", "the cell's potential energy, eV"], "rows": [[2.78, 0.55, 25.96, 3.72], [3.91, 0.76, 22.57, 6.95], [5.09, 0.96, 19.21, 9.78], [7.7, 1.34, 16.1, 10.72], [11.41, 1.83, 14.62, 11.28], [17.85, 2.55, 5.45, 18.22], [26.51, 2.74, 1.46, 16.04], [38.72, 3.07, 0.92, 21.43], [58.17, 3.38, 0.47, 23.76], [86.35, 2.89, 1.81, 19.08], [131.71, 2.18, 0.15, 19.93], [196.92, 2.85, 0.29, 17.18], [294.86, 2.83, 0.09, 15.23]], "highest_potential_energy": {"eV": 23.76, "as_percent_of_the_kick": 80, "fs": 58.2, "the_struck_atom's_distance_from_its_site_Å": 3.38}, "most_kinetic_energy_of_another_atom": {"element": "Al", "eV": 5.04, "fs": 22.2}, "closest_approaches_Å": {"Al–Al": 2.39, "Al–N": 1.34, "N–N": 1.23}, "error_of_the_PAW_files_for_two_free_atoms_that_close_as_percent_of_the_kick": {"Al–N": 0.2, "N–N": 0.2}}, "what_it_leaves_in_r²SCAN": {"kick_eV": 29.7, "the_struck_atom_ends": "on another site of its own element, 2.8 Å from its start", "empty_sites": [{"element": "N", "from_the_struck_atom's_site_Å": 0.0}], "atoms_out_of_place": 2, "those_atoms": [{"atom": "another N (number 79)", "moved_Å": 2.16, "nearest_site": "N", "from_that_site_Å": 0.94, "from_the_nearest_empty_site_or_its_periodic_image_Å": 4.96, "shares_that_site_with_number": 78, "neighbours_Å": [["N", 1.5], ["Al", 1.74], ["Al", 1.99], ["Al", 2.02], ["Al", 2.05]]}, {"atom": "another N (number 78)", "moved_Å": 0.63, "nearest_site": "N", "from_that_site_Å": 0.63, "from_the_nearest_empty_site_or_its_periodic_image_Å": 6.4, "shares_that_site_with_number": 79, "neighbours_Å": [["N", 1.5], ["Al", 1.81], ["Al", 1.85], ["Al", 1.86]]}], "atoms_that_took_a_like_atom's_site": 1, "stored_energy_eV": 9.41, "stored_as_percent_of_the_kick": 32}, "energies_by_method": {"about": "Single points in VASP, without spin, on the r²SCAN structures from the kick of 29.7 eV, each less the perfect cell's energy in the same method. They show how far the methods agree on the energies behind the threshold, and aren't thresholds themselves.", "potential_energy_of_its_highest_frame": {"r²SCAN": {"eV": 23.76}, "PBEsol": {"eV": 21.84, "percent_over_r²SCAN": -8.1}, "RPBE": {"eV": 22.45, "percent_over_r²SCAN": -5.5}, "HSE06": {"eV": 23.49, "percent_over_r²SCAN": -1.1}, "with_other_settings": {"r²SCAN on four k-points": {"eV": 23.78, "percent_over_r²SCAN": 0.1}, "r²SCAN at 900 eV, with the PAW files Al_GW, N_h_GW": {"eV": 23.82, "percent_over_r²SCAN": 0.2}}, "the_methods_agree_on_its_sign": true}, "energy_stored_in_the_relaxed_damage": {"r²SCAN": {"eV": 9.41}, "PBEsol": {"eV": 8.62, "percent_over_r²SCAN": -8.3}, "RPBE": {"eV": 8.95, "percent_over_r²SCAN": -4.9}, "HSE06": {"eV": 9.14, "percent_over_r²SCAN": -2.9}, "with_other_settings": {"r²SCAN on four k-points": {"eV": 9.42, "percent_over_r²SCAN": 0.1}, "r²SCAN at 900 eV, with the PAW files Al_GW, N_h_GW": {"eV": 9.43, "percent_over_r²SCAN": 0.2}}, "the_methods_agree_on_its_sign": true}, "spin": "In r²SCAN, a start from parallel moments on the atoms around the damage finds no lower state with spin."}, "projectiles_from_r²SCAN's_threshold_for_any_damage": {"about": "The least energy with which each could hand a free atom of this element 28.4 eV, in one head-on collision. These aren't a real ion's thresholds: it loses energy on its way in and pushes on several atoms at once, but in a compound can hand on more by way of another element's atom.", "ions_eV": {"H": 113.0, "He": 41.1, "B": 28.9, "F": 29.1, "Ar": 36.9, "As": 53.5, "Xe": 81.5}, "electron_keV": 157.0}, "structures": {"about": "Lengths are in Å, positions are Cartesian, and atoms are counted from 0.", "primitive_cell": {"symbols": ["Al", "Al", "N", "N"], "cell": [[3.1032, 0.0, 0.0], [-1.5516, 2.6875, 0.0], [0.0, 0.0, 4.9755]], "positions": [[0.0, 1.7916, 4.9638], [1.5516, 0.8958, 2.4761], [0.0, 1.7916, 1.8864], [1.5516, 0.8958, 4.3742]]}, "struck_atom_of_the_primitive_cell": 2, "supercell_in_primitive_vectors": [[3, 3, -2], [-3, -3, -2], [1, 5, 0]], "struck_atom_of_the_supercell": {"number": 2, "starts_at": [-3.103, -3.583, -8.065]}, "supercell_after_the_kick_of_29.7_eV": {"symbols": ["Al", "Al", "N", "N", "Al", "Al", "N", "N", "Al", "Al", "N", "N", "Al", "Al", "N", "N", "Al", "Al", "N", "N", "Al", "Al", "N", "N", "Al", "Al", "N", "N", "Al", "Al", "N", "N", "Al", "Al", "N", "N", "Al", "Al", "N", "N", "Al", "Al", "N", "N", "Al", "Al", "N", "N", "Al", "Al", "N", "N", "Al", "Al", "N", "N", "Al", "Al", "N", "N", "Al", "Al", "N", "N", "Al", "Al", "N", "N", "Al", "Al", "N", "N", "Al", "Al", "N", "N", "Al", "Al", "N", "N", "Al", "Al", "N", "N", "Al", "Al", "N", "N", "Al", "Al", "N", "N", "Al", "Al", "N", "N", "Al", "Al", "N", "N", "Al", "Al", "N", "N", "Al", "Al", "N", "N", "Al", "Al", "N", "N", "Al", "Al", "N", "N", "Al", "Al", "N", "N", "Al", "Al", "N", "N", "Al", "Al", "N", "N", "Al", "Al", "N", "N", "Al", "Al", "N", "N", "Al", "Al", "N", "N", "Al", "Al", "N", "N", "Al", "Al", "N", "N", "Al", "Al", "N", "N", "Al", "Al", "N", "N", "Al", "Al", "N", "N", "Al", "Al", "N", "N", "Al", "Al", "N", "N", "Al", "Al", "N", "N", "Al", "Al", "N", "N", "Al", "Al", "N", "N", "Al", "Al", "N", "N", "Al", "Al", "N", "N", "Al", "Al", "N", "N"], "cell": [[4.6548, 8.0624, -9.9511], [-4.6548, -8.0624, -9.9511], [-4.6548, 13.4373, 0.0]], "positions": [[-3.11, -3.59, -4.99], [-1.5, -4.5, -7.46], [-4.48, -4.56, -10.33], [-1.56, -4.47, -5.59], [-4.66, -0.89, -5.0], [-3.09, -1.74, -7.46], [-4.64, -0.91, -8.06], [-3.09, -1.8, -5.59], [-6.2, 1.8, -4.99], [-4.65, 0.9, -7.48], [-6.2, 1.79, -8.07], [-4.65, 0.89, -5.58], [-7.76, 4.47, -4.97], [-6.2, 3.58, -7.47], [-7.76, 4.47, -8.06], [-6.21, 3.58, -5.58], [-1.55, -0.89, -9.97], [-0.01, -1.79, -12.45], [-1.57, -0.91, -13.02], [-0.01, -1.79, -10.55], [-1.54, -0.88, -4.98], [0.01, -1.78, -7.47], [-1.55, -0.9, -8.07], [0.0, -1.78, -5.58], [-1.56, -0.89, -0.01], [-0.01, -1.78, -2.5], [-1.55, -0.87, -3.09], [0.0, -1.78, -0.6], [-3.1, 1.79, -9.98], [-1.56, 0.89, -12.46], [-3.11, 1.78, -13.05], [-1.55, 0.89, -10.56], [-3.1, 1.81, -4.99], [-1.55, 0.91, -7.47], [-3.1, 1.78, -8.09], [-1.55, 0.91, -5.58], [-3.11, 1.8, 0.0], [-1.54, 0.93, -2.48], [-3.09, 1.82, -3.1], [-1.54, 0.91, -0.58], [-4.66, 4.47, -4.96], [-3.13, 3.58, -7.53], [-4.67, 4.49, -8.1], [-3.15, 3.57, -5.67], [-4.69, 4.49, 0.01], [-3.14, 3.61, -2.47], [-4.74, 4.48, -3.07], [-3.19, 3.57, -0.55], [-6.2, 7.16, -4.97], [-4.64, 6.26, -7.47], [-6.22, 7.17, -8.06], [-4.65, 6.27, -5.58], [0.0, 1.8, -9.97], [1.54, 0.9, -12.46], [-0.01, 1.8, -13.05], [1.54, 0.9, -10.56], [0.01, 1.8, -4.97], [1.55, 0.9, -7.47], [0.0, 1.79, -8.07], [1.55, 0.9, -5.57], [0.04, 1.72, 0.06], [1.6, 0.84, -2.49], [0.07, 1.74, -3.07], [1.58, 0.86, -0.59], [0.0, 1.78, 4.95], [1.56, 0.87, 2.51], [0.01, 1.74, 1.94], [1.56, 0.89, 4.39], [-1.55, 4.48, -9.98], [0.0, 3.58, -12.46], [-1.55, 4.48, -13.06], [0.0, 3.59, -10.56], [-1.61, 4.51, -5.15], [0.0, 3.58, -7.48], [-1.56, 4.48, -8.08], [-0.01, 3.59, -5.57], [-1.52, 4.47, -0.26], [0.27, 3.43, -2.32], [-2.03, 4.75, -3.41], [-1.23, 4.31, -2.22], [-3.1, 7.17, -9.98], [-1.54, 6.27, -12.47], [-3.09, 7.16, -13.05], [-1.54, 6.27, -10.57], [-3.1, 7.17, -4.96], [-1.56, 6.3, -7.53], [-3.12, 7.18, -8.1], [-1.56, 6.32, -5.66], [-3.13, 7.19, 0.01], [-1.59, 6.28, -2.46], [-3.15, 7.24, -3.07], [-1.59, 6.36, -0.55], [-4.61, 9.86, -9.96], [-3.07, 8.95, -12.46], [-4.62, 9.85, -13.04], [-3.08, 8.96, -10.56], [-4.65, 9.87, -4.98], [-3.09, 8.95, -7.47], [-4.65, 9.87, -8.06], [-3.11, 8.97, -5.58], [-4.67, 9.87, 0.0], [-3.12, 8.99, -2.48], [-4.68, 9.88, -3.09], [-3.12, 8.99, -0.59], [1.55, 4.48, -9.97], [3.1, 3.59, -12.45], [1.55, 4.49, -13.06], [3.1, 3.59, -10.55], [1.55, 4.47, -4.97], [3.1, 3.59, -7.47], [1.55, 4.48, -8.07], [3.1, 3.58, -5.57], [1.64, 4.49, 0.03], [3.18, 3.57, -2.49], [1.64, 4.45, -3.07], [3.16, 3.58, -0.58], [0.01, 7.17, -9.98], [1.56, 6.28, -12.46], [0.01, 7.17, -13.06], [1.56, 6.27, -10.56], [-0.02, 7.15, -4.99], [1.54, 6.27, -7.47], [0.01, 7.17, -8.09], [1.54, 6.26, -5.57], [-0.02, 7.17, -0.01], [1.53, 6.24, -2.49], [-0.01, 7.14, -3.09], [1.55, 6.26, -0.56], [-1.54, 9.86, -9.97], [0.02, 8.97, -12.46], [-1.54, 9.86, -13.04], [0.01, 8.95, -10.56], [-1.56, 9.85, -4.99], [0.0, 8.96, -7.47], [-1.55, 9.85, -8.07], [0.0, 8.95, -5.58], [-1.55, 9.85, -0.02], [-0.01, 8.94, -2.51], [-1.55, 9.85, -3.09], [0.01, 8.96, -0.61], [-3.11, 12.55, -9.96], [-1.59, 11.65, -12.43], [-3.13, 12.54, -13.03], [-1.58, 11.65, -10.54], [-3.1, 12.54, -4.99], [-1.55, 11.65, -7.47], [-3.11, 12.55, -8.06], [-1.55, 11.64, -5.58], [-3.09, 12.51, 0.0], [-1.54, 11.63, -2.51], [-3.09, 12.51, -3.09], [-1.54, 11.63, -0.61], [3.09, 7.15, -4.97], [4.65, 6.27, -7.46], [3.1, 7.16, -8.06], [4.65, 6.27, -5.57], [1.55, 9.85, -5.0], [3.09, 8.93, -7.45], [1.56, 9.84, -8.05], [3.1, 8.95, -5.56], [0.01, 12.54, -5.0], [1.56, 11.66, -7.52], [-0.02, 12.55, -8.05], [1.56, 11.64, -5.6], [0.0, 12.54, -0.03], [1.56, 11.64, -2.51], [0.01, 12.53, -3.1], [1.56, 11.64, -0.61], [-1.56, 15.24, -9.96], [-0.01, 14.34, -12.45], [-1.57, 15.24, -13.04], [-0.02, 14.34, -10.54], [-1.55, 15.23, -4.98], [-0.01, 14.34, -7.47], [-1.56, 15.24, -8.06], [0.0, 14.33, -5.57], [-1.53, 15.21, -0.01], [0.02, 14.32, -2.51], [-1.53, 15.22, -3.08], [0.01, 14.33, -0.62], [3.1, 12.54, -5.01], [4.58, 11.6, -7.52], [3.11, 12.54, -8.14], [4.67, 11.65, -5.62], [1.56, 15.23, -5.0], [3.09, 14.31, -7.52], [1.53, 15.24, -8.04], [3.11, 14.33, -5.6], [0.0, 17.91, -4.99], [1.55, 17.02, -7.47], [-0.01, 17.92, -8.05], [1.56, 17.02, -5.58]]}}, "run_times": ["r²SCAN relaxation of the crystal's own cell in VASP (4 atoms): 152 s on 16 vCPUs (AMD EPYC).", "r²SCAN relaxation in VASP (192 atoms): 299 s on 32 vCPUs (Intel Xeon).", "a leg of a r²SCAN trajectory in VASP, 14 runs (192 atoms): 936 to 3,724 s each on 32 vCPUs (AMD EPYC, Intel Xeon).", "r²SCAN relaxation after a trajectory, in VASP (192 atoms): 640 s on 32 vCPUs (AMD EPYC).", "single points in VASP (r²SCAN, PBEsol, RPBE), 3 runs (192 atoms): 189 to 233 s each on 32 vCPUs (AMD EPYC).", "single point in VASP (r²SCAN), 7 runs (192 atoms): 160 to 407 s each on 32 vCPUs (AMD EPYC, Intel Xeon).", "single points in VASP (r²SCAN, HSE06), 3 runs (192 atoms): 705 to 1,026 s each on 32 vCPUs (AMD EPYC).", "r²SCAN single point in VASP, with Bader's charges by critic2 (192 atoms): 220 s on 32 vCPUs (AMD EPYC)."]}